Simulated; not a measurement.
{"molecule": "AsMe2(tBu)", "what": "The cross section and rate for the ionisation of (tert-butyl)dimethylarsine by electrons, with its polarisability, in the gas", "formula": "C6H15As", "ligands": {"Me": "methyl", "tBu": "tert-butyl"}, "about": "Each species is calculated as one molecule in vacuum, in its lowest form found. Molecules are chosen to fill series, and some have never been made.", "series": ["The ions of MMe2(tBu), in the gas", "The ions of As(tBu)X2, in the gas", "The ions of AsMe2X, in the gas"], "method": {"structure": "The lowest form found of the neutral, a singlet, from starts that the learned potential OrbMol-v2 proposed. It was relaxed in ωB97X-D3(BJ), in PySCF.", "cross_section": "The binary-encounter-Bethe (BEB) model of Kim and Rudd (Phys. Rev. A 50, 3954), a formula with no fitted constant, on the binding and kinetic energies of Hartree–Fock orbitals from PySCF 2.15.1. Those are in def2-TZVP. The level with the largest share (96%) of the orbital that ωB97X-D3(BJ)'s ion lacks is moved to ωB97M-V's vertical ionisation energy, as is any that lies above that, and the others keep Hartree–Fock's energies, which are often too deep. The rates depend strongly on those levels, so they're rougher than the peak. It's the total over all the ions that a collision gives, but leaves out excitation followed by autoionisation. Orbitals of like energies are listed together. Atoms beyond Ne have that basis uncontracted, and SBKJC core potentials, after Huo and Kim (Chem. Phys. Lett. 319, 576). Ionisation from those cores is left out.", "on_G₀W₀'s_levels": "The same sum, on ωB97X-D3(BJ)'s orbitals in that basis, with their binding energies from PySCF's G₀W₀ (density-fitted, by analytic continuation), and with no level moved. Each estimates a band of the photoelectron spectrum, without spin–orbit coupling, though beyond about 20 eV a real band often breaks up into satellites. Levels that DFT puts deeper than 40 eV only keep DFT's energies, and are marked so. A level's make-up is Löwdin's, in the free atoms' orbitals.", "dipole_and_polarisability": "ωB97M-V without its VV10 term, in PySCF, with all electrons in x2c-TZVPPall and diffuse functions. The polarisability is the electronic part alone, from the dipole in small static fields."}, "checks_against_measurements": ["On 13 measured peak cross sections of main-group molecules (etchants, CO2 and halides of Si, Ga, Ge and Sn), BEB on Hartree–Fock's levels is off by a mean of 1.54 Å² (20.6%), and it misses the limits that were set beforehand (20% in values, 50% in their differences, and 85% of those with the right sign). Its mean signed error is -9.8%, and its largest is 3.71 Å². Its differences between related molecules are 38% off, and 10 of the 11 that are clearly not zero have the right sign. On those 13, BEB on G₀W₀'s levels is off by 22.7%, and misses the limits too. On 7 more (alcohols, oxides of nitrogen and C2H2), which are too few to judge, the two are off by 12.5% and 20.6%, or 16.1% and 19.5% with a rough value for SiMe4.", "The rates, and the cross sections away from the peak, aren't checked.", "On 240 measured photoelectron bands up to 20 eV, of 50 small closed-shell molecules with no metal (matched in order), G₀W₀ is off by a mean of 0.24 eV (1.6%) and at most 1.0 eV, which passes the limit of 3% that was set beforehand. On 58 measured first bands of closed shells, many with heavy atoms, G₀W₀ is off by a mean of 0.15 eV (1.3%) and at most 0.5 eV, which passes the limit of 3% that was set beforehand. Radicals' aren't checked.", "On 16 measured polarisabilities (of hydrides, halides, three metallocenes and OsO4), ωB97M-V is off by a mean of 0.31 Å³ (3.6%), which passes the limit of 6% that was set beforehand, as do its trends. It had no case like this one, so this counts as unchecked."], "vertical_ionisation_energy_eV": {"ωB97M-V": 8.24, "PBE0-D3(BJ)": 8.12, "r²SCAN-D4": 8.1, "B2GP-PLYP-D3(BJ)": 8.22, "CCSD(T)": 8.33}, "Hartree–Fock_orbitals_[binding_eV,kinetic_eV,electrons]": [[8.7, 19.9, 2, "moved to the ionisation energy"], [10.7, 28.9, 2], [11.6, 28.3, 2], [12.8, 33.2, 4], [13.9, 28.7, 2], [14.4, 27.6, 4], [14.9, 26.3, 4], [15.1, 25.2, 2], [15.7, 23.6, 2], [16.3, 25.5, 4], [16.6, 21.8, 2], [18.8, 27.6, 2], [21.2, 27.2, 2], [25.2, 34.2, 6], [26.5, 28.1, 2], [29.6, 32.9, 2], [305.3, 435.9, 12]], "BEB_cross_section_Å²": {"10 eV": 0.497, "12 eV": 1.23, "15 eV": 2.97, "20 eV": 7.57, "30 eV": 14.3, "50 eV": 19.6, "70 eV": 20.5, "100 eV": 19.8, "200 eV": 15.4, "500 eV": 8.85, "1000 eV": 5.33}, "its_peak": {"eV": 70, "Å²": 20.5}, "BEB_rate_coefficient_for_Maxwellian_electrons_m³_per_s": {"kT = 2 eV": {"value": 7e-16, "with_the_methods'_highest_and_lowest_ionisation_energies": [6.7e-16, 7.5e-16]}, "kT = 3 eV": {"value": 4.8e-15, "with_the_methods'_highest_and_lowest_ionisation_energies": [4.6e-15, 5e-15]}, "kT = 5 eV": {"value": 2.9e-14, "with_the_methods'_highest_and_lowest_ionisation_energies": [2.8e-14, 2.9e-14]}, "kT = 10 eV": {"value": 1.4e-13, "with_the_methods'_highest_and_lowest_ionisation_energies": [1.4e-13, 1.5e-13]}}, "on_G₀W₀'s_levels": {"G₀W₀_levels_[binding_eV,kinetic_eV,electrons,make-up]": [[8.4, 21.1, 2, "61% As 4p"], [10.1, 29.6, 2, "54% C 2p, 24% As 4p"], [10.9, 29.6, 2, "66% C 2p, 21% As 4p"], [11.9, 33.5, 4, "71% C 2p, 24% H 1s"], [13.1, 29.3, 2, "57% C 2p, 41% H 1s"], [13.5, 28.3, 4, "61% C 2p, 37% H 1s"], [13.9, 26.9, 4, "60% C 2p, 36% H 1s"], [14.1, 25.4, 2, "58% C 2p, 35% H 1s"], [14.7, 23.8, 2, "59% C 2p, 34% H 1s"], [15.1, 26.0, 4, "68% C 2p, 28% H 1s"], [15.4, 22.0, 2, "60% C 2p, 25% H 1s"], [17.0, 30.4, 2, "46% C 2p, 22% H 1s"], [18.9, 26.7, 2, "34% C 2p, 22% C 2s"], [22.2, 35.0, 6, "49% C 2s, 35% H 1s"], [23.0, 28.0, 2, "45% C 2s, 28% H 1s"], [25.4, 33.0, 2, "63% C 2s"], [279.4, 435.5, 12, "99% C 1s", "DFT's"]], "BEB_cross_section_Å²": {"10 eV": 0.409, "12 eV": 1.3, "15 eV": 3.68, "20 eV": 9.07, "30 eV": 16.5, "50 eV": 22.1, "70 eV": 22.9, "100 eV": 21.9, "200 eV": 16.9, "500 eV": 9.65, "1000 eV": 5.79}, "its_peak": {"eV": 68, "Å²": 22.9}, "BEB_rate_coefficient_for_Maxwellian_electrons_m³_per_s": {"kT = 2 eV": 7.5e-16, "kT = 3 eV": 5.5e-15, "kT = 5 eV": 3.3e-14, "kT = 10 eV": 1.7e-13}, "agreement": "Its first level, at 8.42 eV, is 2% above ωB97M-V's vertical ionisation energy. Its peak is 12% above that on Hartree–Fock's levels, and its rate at kT = 3 eV is 15% above theirs."}, "in_ωB97M-V": {"dipole_moment_D": 0.93, "mean_polarisability_Å³": 16.3}, "atoms_in_ωB97X-D3(BJ)_Å": "As 0.000 0.000 0.000; C 0.256 -0.800 1.768; H 1.318 -0.881 2.042; H -0.275 -0.214 2.531; H -0.180 -1.810 1.752; C 1.228 -1.178 -0.968; H 2.175 -1.327 -0.429; H 1.439 -0.767 -1.966; H 0.738 -2.154 -1.100; C 2.566 1.359 0.586; C 1.122 1.634 0.166; C 1.095 2.316 -1.207; C 0.434 2.533 1.201; H 2.622 0.841 1.556; H 3.117 2.310 0.689; H 3.100 0.750 -0.160; H 0.063 2.533 -1.528; H 1.648 3.271 -1.174; H 1.564 1.688 -1.982; H 0.464 2.089 2.209; H 0.938 3.513 1.254; H -0.623 2.712 0.940", "run_times": ["ωB97X-D3(BJ) relaxations of a neutral species, with its vibrations, and its single points in four functionals and with spin–orbit coupling, and its ions at that structure, its Hartree–Fock orbitals and its dipole in small fields, in PySCF (22 atoms): 878 s on 8 vCPUs (AMD EPYC).", "ωB97X-D3(BJ) single points of a neutral and its cation, with the neutral's Hartree–Fock orbitals and G0W0 levels, in PySCF (22 atoms): 142 s on 8 vCPUs (Intel Xeon)."]}